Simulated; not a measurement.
{"formula": "Co2FeSi", "space_group": "Fm-3m", "property": "Bader charges", "method": {"name": "r²SCAN, with Bader's analysis of the density", "program": "our DFT code", "known_error": "In our tests on over 100 crystals, our DFT code's and VASP's mean charges of an element differed by 0.01 e in the median, and by about 0.3 e at most, in perchlorates, where our DFT code's match a calculation with all the electrons."}, "notes": ["A Bader charge is not an oxidation state: in a salt it's usually smaller, and in an alloy it also counts how the atoms share the space.", "Our own script averages the atoms' charges, and gives any maximum of the density on a bond between two like atoms of a non-metal or metalloid to those atoms.", "Electrons between the atoms, as in an electride, count as an atom's unless the density has a maximum there.", "The remaining notes are on the crystal's structure and ground state.", "r²SCAN can give a metal moments that are too large, or that the real one lacks, and can choose the wrong order."], "values": {"mean_charges_e": {"Co": -0.27, "Fe": 0.48, "Si": 0.06}, "mean_basin_volumes_Å3": {"Co": 11.1, "Fe": 9.8, "Si": 11.9}}, "structure": {"cell": {"a": 5.6}, "sites": [["Co", "8c", 0.25, 0.25, 0.25], ["Fe", "4a", 0, 0, 0], ["Si", "4b", 0.5, 0.5, 0.5]], "relaxed_in": "r²SCAN", "starting_structure": "a calculated one from the Materials Project"}, "ground_state": {"method": "r²SCAN", "program": "our DFT code", "energy_above_hull_meV_per_atom": 0, "magnetic_order": "ferromagnetic"}, "run_times": {"this_property": ["Our DFT code, r²SCAN single point with Bader charges (4 atoms, 17×17×17 k-mesh, spin-polarised): 21 s on 4 vCPUs (AMD EPYC)."]}}